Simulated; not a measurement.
{"formula": "K2C4O2S2·2H2O", "space_group": "P2_1/c", "property": "dielectric response", "method": {"name": "r²SCAN perturbation theory for the field, and r²SCAN+rVV10 finite displacements for the vibrations, at 0 K", "program": "dft"}, "notes": ["Harmonic stretches of bonds to H lie several per cent above the real ones.", "Any group that turns in the real crystal, and would add to the static permittivity, is held here in one orientation.", "The indices and the reflectance, at normal incidence, hold well below the gap and above the vibrations, and the polarisability is by Clausius and Mossotti's relation. A single permittivity is a mean over directions, and the single index and the reflectance follow from the mean electronic permittivity. The principal indices are listed lowest first, and the birefringence is their spread.", "Tensors have x along a and y in the plane of a and b, and a Born tensor is that of the atom at its site's listed position, with a row for each direction of the field. An element's sites are numbered in the structure's order.", "The listed frequencies are harmonic, at Γ and transverse, with each degenerate set given once. Stability away from Γ wasn't calculated.", "The remaining notes are on the crystal's structure and ground state.", "The gap in r²SCAN+rVV10 is typically 20 to 30% too narrow, by our tests."], "structure": {"cell": {"a": 7.243, "b": 8.285, "c": 8.076, "beta": 112.66}, "sites": [["K", "4e", 0.1242, 0.1564, 0.2306], ["H", "4e", 0.1913, 0.5636, 0.0744], ["H", "4e", 0.2168, 0.7614, 0.6358], ["C", "4e", 0.3495, 0.0246, 0.9608], ["C", "4e", 0.4967, 0.0455, 0.8788], ["O", "4e", 0.1155, 0.6626, 0.0622], ["O", "4e", 0.1697, 0.056, 0.9157], ["S", "4e", 0.4953, 0.1161, 0.6847]], "relaxed_in": "r²SCAN+rVV10", "starting_structure": "a calculated one from the Materials Cloud three-dimensional crystals database, as copied in the data set Massive Atomic Diversity"}, "values": {"static_permittivity": 5.85, "electronic_permittivity": 3.46, "ionic_permittivity": 2.39, "refractive_index": 1.86, "principal_refractive_indices": [1.64, 1.673, 2.215], "birefringence": 0.576, "reflectance_below_the_gap": 0.091, "electronic_polarisability_Å3_per_formula_unit": 24.1, "static_permittivity_tensor": [[5.39, 0, -0.99], [0, 4.71, 0], [-0.99, 0, 7.45]], "electronic_permittivity_tensor": [[3.14, 0, -0.77], [0, 2.69, 0], [-0.77, 0, 4.57]], "born_charges_e": [{"site": "K", "mean": 1.25, "tensor": [[1.35, 0.07, 0.03], [0.06, 1.15, 0.06], [0.09, 0.26, 1.25]]}, {"site": "H1", "mean": 0.44, "tensor": [[0.36, -0.07, 0.03], [-0.09, 0.49, 0], [0.26, -0.36, 0.46]]}, {"site": "H2", "mean": 0.47, "tensor": [[0.56, -0.32, 0.25], [-0.31, 0.61, -0.29], [-0.09, 0, 0.23]]}, {"site": "C1", "mean": 0.63, "tensor": [[2.53, -0.83, 1.28], [-0.8, 0.25, 0.34], [1.06, 0.56, -0.89]]}, {"site": "C2", "mean": 0.82, "tensor": [[-0.45, 0.77, -1.45], [0.62, 0.18, -0.97], [-1.35, -1.34, 2.72]]}, {"site": "O1", "mean": -0.97, "tensor": [[-1.0, -0.15, -0.18], [-0.14, -1.07, -0.21], [-0.08, 0.31, -0.83]]}, {"site": "O2", "mean": -1.3, "tensor": [[-2.44, 0.39, -0.58], [0.42, -0.79, -0.01], [-0.46, -0.11, -0.65]]}, {"site": "S", "mean": -1.33, "tensor": [[-0.91, -0.38, 0.62], [-0.36, -0.81, 0.47], [0.56, 0.6, -2.28]]}], "infrared_active_frequencies_cm-1": [63, 76, 80, 91, 96, 107, 112, 112, 126, 128, 141, 150, 154, 156, 158, 184, 188, 200, 216, 242, 246, 310, 311, 323, 335, 517, 528, 574, 611, 779, 780, 810, 817, 1048, 1048, 1242, 1250, 1588, 1589, 1631, 1636, 3532, 3532, 3653, 3662], "permittivity_that_each_adds": [0.0, 0.06, 0.17, 0.13, 0.1, 0.09, 0.02, 0.04, 0.36, 0.01, 0.03, 0.31, 0.08, 0.01, 0.19, 0.02, 0.04, 0.02, 0.01, 0.11, 0.05, 0.07, 0.01, 0.0, 0.04, 0.0, 0.04, 0.09, 0.0, 0.0, 0.01, 0.05, 0.01, 0.0, 0.0, 0.11, 0.01, 0.0, 0.07, 0.01, 0.0, 0.01, 0.01, 0.0, 0.0], "other_optical_frequencies_cm-1": [66, 72, 78, 84, 86, 96, 104, 114, 115, 127, 144, 144, 152, 154, 185, 186, 200, 203, 228, 238, 416, 425, 429, 432, 468, 474, 482, 493, 580, 599, 657, 663, 685, 687, 770, 770, 1078, 1079, 1308, 1314, 1639, 1644, 1757, 1774, 3535, 3540, 3653, 3665], "highest_polar_longitudinal_frequency_cm-1": 3665}, "ground_state": {"method": "r²SCAN+rVV10", "program": "dft", "energy_above_hull_meV_per_atom": 180, "magnetic_order": "none"}, "notes_on_the_results": {"notes": ["Of the 2.39 that the ions add to the mean permittivity, 0.36 comes from the vibration at 126 cm⁻¹ (kinetic energy 33% O, 28% C, 26% K and 13% S), 0.31 from that at 150 cm⁻¹ (46% K, 24% O and 19% C) and 0.19 from that at 158 cm⁻¹ (37% O, 33% K, 13% S and 13% C). The lowest vibration that adds 0.1 or more is at 80 cm⁻¹ (63% K and 15% O), and adds 0.17. The polar vibrations' mean frequency, weighted by what each adds and taken over inverse squares, is 138 cm⁻¹. That leaves out those under 80 cm⁻¹, which together add only 0.06.", "The lowest optical vibration's kinetic energy is 37% S, 26% C, 21% O and 16% K, and the highest one's 93% H.", "The structure's symmetry forbids piezoelectricity."], "on_the_method": {"known_error": "In our tests against measurements, in r²SCAN, electronic permittivities of main-group and closed-shell compounds were typically 4% too high (65 crystals), and static ones under 20 were 4% off (85, mostly measured at room temperature), but no tested crystal was molecular or hydrogen-bonded."}}, "run_times": {"this_property": ["r²SCAN+rVV10 finite-difference Γ-point phonons with their ground state (32 atoms, 40 k-points): 6.2 min on 16 vCPUs (Intel Xeon).", "r²SCAN DFPT permittivity and Born charges with their ground state (32 atoms, 40 k-points, further k-points of its own for the field's response): 91 s on 16 vCPUs (Intel Xeon).", "Together these used 2.1 vCPU-hours."]}}